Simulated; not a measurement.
{"formula": "ZnNiSiO4", "space_group": "Cmcm", "property": "altermagnetism and spin splitting", "method": {"name": "r²SCAN+U (U = 2.4 eV on Ni)", "program": "dft", "known_error": "Its classing of a given order agreed with a second analysis for all 137 antiferromagnets in our tests, so it is as sure as the calculated order and structure."}, "notes": ["These values belong to the calculated collinear order, which may well not be the real one, and another order would have others.", "The remaining notes are on the crystal's structure and ground state.", "In our tests on oxides of divalent Mn or Ni, the gap in r²SCAN with a U was mostly too narrow, by up to 1.8 eV.", "r²SCAN+U can choose the wrong magnetic order, or give one to a crystal that really has none."], "structure": {"cell": {"a": 5.518, "b": 8.498, "c": 6.067}, "sites": [["Zn", "4c", 0, 0.332, 0.25], ["Ni", "4a", 0, 0, 0], ["Si", "4c", 0, 0.6486, 0.25], ["O", "8f", 0, 0.2391, 0.535], ["O", "8g", 0.2333, 0.5251, 0.25]], "relaxed_in": "r²SCAN+U (U = 2.4 eV on Ni)", "starting_structure": "a calculated one from the Alexandria database"}, "values": {"is_altermagnet": false, "largest_spin_moment_within_a_sphere_μB": 1.73, "best_other_order_less_best_altermagnet_meV_per_magnetic_atom": -3.4}, "ground_state": {"method": "r²SCAN+U", "program": "dft", "energy_above_hull_meV_per_atom": 35, "magnetic_order": "antiferromagnetic"}, "notes_on_the_results": {"notes": ["In the calculated order, spins are parallel out to 3.03 Å, and opposed in half of the Ni–Ni pairs at 5.07 Å and in all at 5.52 Å. The real crystal's pattern can be another.", "It isn't an altermagnet, since a translation takes one spin's atoms to the other's, which makes the two spins' bands the same at every k-point. Of the orders that were searched, the best altermagnet lies 3.4 meV per Ni higher. That compares the best order of each sort on the structure and k-points of the search's rougher runs, and so leaves out what each gains by relaxing."]}}